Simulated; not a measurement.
{"subject": "Diffusion of one Mo adatom on one layer of pseudomorphic Ti on Ta(110)", "series": ["Adatoms on one layer of pseudomorphic Ti on Ta(110), in which the adatom changes", "Mo adatoms on Ta(110), with a pseudomorphic cap beneath them, in which the cap changes"], "substrate": "The cell has Ta₄₈Ti₁₆ and one adatom, in 11.37 × 11.37 Å at 109°, and is 22.4 Å high. It was cut from the bcc crystal (a = 3.281 Å in PBEsol), with close-packed rows along x, and its lowest 32 atoms are held. The added element's arrangement is a chosen model, begun on the sites that continue the metal's own stacking, and wasn't compared with others, such as mixed, clustered or misfitted ones. In PBEsol the slab's moments of over 0.3 μB are all parallel. The clean slab was relaxed in each semilocal method, also from one random shake, which found nothing lower by over 0.02 eV. No other reconstruction was tried, whatever the real face does.", "method": {"PBEsol": "Plane-wave PAW in the DFT code, with a cutoff of 420 eV (the middle of a smooth one), 3 × 3 k-points centred on Γ, Gaussian smearing of 0.15 eV extrapolated to zero, and a dipole correction. Spin is collinear, with a free moment. Each site and saddle is converged to 0.03 eV/Å on DFT's own forces, and each saddle's DFT curvature along its path is negative or nearly zero, unless a doubt says otherwise. Forces had an SCF tolerance of 1e-6 eV an atom, which is looser than the default. Each energy had the default, and the program's search for lower electronic states. In a magnetic slab that search keeps the order of the slab's moments.", "r²SCAN+rVV10": "Converged in the same way at its own lattice constant (+0.4%), with a cutoff of 450 eV. Its points began at PBEsol's, and it had no search of its own for other sites or paths.", "RPBE": "Converged in the same way at its own lattice constant (+1.8%), with a cutoff of 420 eV. Its points began at PBEsol's, and it had no search of its own for other sites or paths.", "search": "The learned potential PET-MAD-S v1.6.0 and then PET-OMAD-S v1.0.0, corrected to this case's 24 PBEsol points, proposed the structures. From 6 unlike places it found 1 site and traced 2 paths between sites, and 1 exchange with one surface atom, of which DFT followed the lowest if it came within about 0.6 eV of the hops. Every energy here is DFT's, but which sites a saddle joins, and the stability of each point in other directions, rest on that corrected potential.", "left_out": "The energies have no zero-point or thermal part, and no spin–orbit coupling. The cell is neutral, and the surface has no defects but those named."}, "known_errors": ["No measurement on a strained, capped, alloyed or partly covered metal was compared. Against 87 measured barriers on flat faces, mostly of metals, r²SCAN+rVV10's median error is 26% (0.08 eV), more often too high than too low, which misses our mark of 20%. Between cases that share an adatom or a substrate and differ by over 0.1 eV, it has the right order in 169 of 186 pairs, with a mean error of 47% of the mean difference. The measurements have errors too, and those of different laboratories sometimes differ severalfold. On the 67 that all three have, the median errors are 25% in r²SCAN+rVV10, 26% in PBEsol and 19% in RPBE.", "Against 26 measured adsorption energies of metal atoms, nearly all on metals, r²SCAN+rVV10's median error is 26% (0.53 eV; always guessing the measured median gives 15%), and it binds too strongly in 21. That misses our mark of 10%.", "A harder search from other starts, begun on another potential, was made for 24 random cases of this sort. It changed none of 31 barriers by over 0.03 eV, and 2 more had a value in only one of the searches. Rearranged structures are only met by chance, and it met one over 0.1 eV below the usual search's lowest in 1 of those cases. In one its lowest site was 1.6 eV (20%) higher.", "In 15 random cases on flat metals, two more layers with a finer k-mesh and more vacuum changed barriers by a mean of 0.01 eV (2% of their mean size) and at most 0.03 eV, and adsorption energies by a mean of 0.04 eV (1% or less of their mean size) and at most 0.14 eV. In 1 case the larger cell gave no barrier. In one more the two cells' lowest sites were unlike structures, 2.8 eV apart.", "In 11 random cases on flat metals, a wider cell changed barriers by a mean of 0.01 eV (3% of their mean size) and at most 0.07 eV, and adsorption energies by a mean of 0.04 eV (1% of their mean size) and at most 0.11 eV. In one more the two cells' lowest sites were unlike structures, 1.1 eV apart."], "meanings": "An adsorption energy is from the clean slab and the free atom, and is negative where the atom binds. A barrier for hopping is the highest saddle on the lowest route that was found from the adatom's lowest site to a copy of it, less that site's energy. A structure counts as rearranged, and not as a site, if an atom of the slab has left its place, or if the adatom lies over 2 Å below where it would touch the slab from above (by covalent radii). In an exchange the adatom takes a surface atom's place, and that atom becomes the adatom. Its barrier also counts from the lowest site.", "doubts": ["Some of these results are doubtful; see the notes after them."], "energies_eV": {"barrier for hopping, in the easiest direction": {"PBEsol": 0.564, "r²SCAN+rVV10": 0.322, "RPBE": 0.382}, "barrier for exchange with a surface atom": {"PBEsol": 0.639, "r²SCAN+rVV10": 0.791, "RPBE": 0.822}, "adsorption energy": {"PBEsol": -5.494, "r²SCAN+rVV10": -3.933, "RPBE": -3.985}, "energy after an exchange, from the adatom's lowest site": {"PBEsol": -1.077}}, "agreement_between_methods": ["The barrier for hopping spans 0.242 eV among these 3 methods, or 57% of their mean size.", "The adsorption energy spans 1.561 eV among these 3 methods, or 35% of their mean size.", "Of the easiest hop and exchange, the easiest hop is lower in PBEsol, r²SCAN+rVV10 and RPBE.", "They agree on the sign of each energy that more than one of them gives."], "rates_per_second": {"about": "At 25, 100, 250 and 400 °C, for crossing one copy of that saddle from the site that its barrier counts from, by transition-state theory with no tunnelling or recrossing. Every method takes PBEsol's prefactors, which treat the adatom alone, on a held slab, as a quantum harmonic oscillator. The prefactors haven't been checked against measurements, and an error of 0.1 eV in a barrier changes a rate 49-fold at 25 °C and 5.6-fold at 400 °C.", "hopping, in the easiest direction": {"prefactor": "5.2e12, 5.1e12, 5.1e12, 5.1e12 (from vibrations of 3.4, 3.5 and 4.8 THz at the site, and 2.4 and 4.8 THz across the saddle)", "PBEsol": "1.5e3, 1.2e5, 1.9e7, 3.1e8", "r²SCAN+rVV10": "1.9e7, 2.3e8, 4.0e9, 2.0e10", "RPBE": "1.8e6, 3.6e7, 1.1e9, 7.0e9", "fastest_over_slowest": "1.2e4, 1.9e3, 2.1e2, 65"}, "exchange with a surface atom": {"prefactor": "5.2e12, 5.1e12, 5.1e12, 5.1e12 (assumed to be that for hopping in the easiest direction, so these rates may be tenfold off or more)", "PBEsol": "8.2e1, 1.2e4, 3.6e6, 8.4e7", "r²SCAN+rVV10": "2.2e-1, 1.1e2, 1.2e5, 6.1e6", "RPBE": "6.6e-2, 4.1e1, 6.2e4, 3.6e6", "fastest_over_slowest": "1.2e3, 3.0e2, 58, 23"}}, "routes_in_PBEsol": {"barrier for hopping, in the easiest direction": "Routes of this height span the whole plane. On the corrected potential one of them has 1 move, of 2.8 Å, and advances by (2.8, 0.0) Å.", "barrier for exchange with a surface atom": "On the corrected potential the Ti atom that is pushed out ends 2.6 Å from where the adatom was, along [001]."}, "sites_and_saddles_in_PBEsol": {"lowest site": {"place": "a long bridge (the lattice's own site)", "nearest_neighbours_A": "2 Ti at 2.31, 2 Ti at 2.43", "height_over_the_clean_slab's_outermost_atom_A": 1.2, "most_displaced_atom_of_the_slab": "Ti, by 0.39 Å", "adatom's_Bader_charge_e": -1.05, "adatom's_Hirshfeld_moment_muB_along_the_top_layer's": 0.01, "change_in_the_work_function_eV": 0.15, "atoms_around_the_adatom_A": "Mo 0.00 0.00 0.00; Ti 1.17 1.65 -1.11; Ti -1.17 -1.65 -1.11; Ti 1.76 -1.25 -1.13; Ti -1.76 1.25 -1.13; Ta 0.00 0.00 -3.12"}, "saddle of the hop": {"energy_over_the_lowest_site_eV": 0.564, "place": "a short bridge", "nearest_neighbours_A": "2 Ti at 2.24", "height_over_the_clean_slab's_outermost_atom_A": 1.64, "most_displaced_atom_of_the_slab": "Ti, by 0.29 Å", "adatom's_Bader_charge_e": -0.86, "adatom's_Hirshfeld_moment_muB_along_the_top_layer's": -0.24, "change_in_the_work_function_eV": 0.06, "adatom's_rough_share_of_the_motion_along_the_path": 0.74, "atoms_around_the_adatom_A": "Mo 0.00 0.00 0.00; Ti 0.61 -1.34 -1.68; Ti -0.61 1.35 -1.68; Ti -2.14 -1.18 -1.56; Ti 2.14 1.19 -1.56; Ti 3.45 -1.33 -1.60; Ti -3.45 1.34 -1.60; Ta 1.45 0.01 -3.88; Ta -1.45 0.00 -3.88"}, "saddle of the exchange": {"energy_over_the_lowest_site_eV": 0.639, "nearest_neighbours_A": "1 Ti at 2.17, 1 Ti at 2.30", "height_over_the_clean_slab's_outermost_atom_A": 0.72, "most_displaced_atom_of_the_slab": "Ti, by 1.16 Å, with its neighbours 1 Mo at 2.17, 1 Ti at 2.34 Å", "adatom's_Bader_charge_e": -1.05, "adatom's_Hirshfeld_moment_muB_along_the_top_layer's": 0.01, "change_in_the_work_function_eV": 0.23, "adatom's_rough_share_of_the_motion_along_the_path": 0.24, "atoms_around_the_adatom_A": "Mo 0.00 0.00 0.00; Ti 0.40 -2.12 -0.30; Ti -1.00 1.91 -0.80; Ti 1.92 1.76 -0.66; Ti -2.46 -1.10 -0.68; Ta 0.90 0.17 -2.68; Ti 2.83 -0.91 -0.67; Ta -1.92 0.30 -2.87; Ta -0.95 -2.44 -2.82; Ta 0.02 2.92 -2.95; Ti -3.77 1.60 -0.73"}, "end of the exchange": {"energy_over_the_lowest_site_eV": -1.077, "nearest_neighbours_A": "1 Ti at 2.18, 1 Ta at 2.61, 1 Ta at 2.68", "height_over_the_clean_slab's_outermost_atom_A": -0.09, "most_displaced_atom_of_the_slab": "Ti, by 2.10 Å, with its neighbours 1 Mo at 2.18 Å", "place": "in the place of the atom that it pushed out", "adatom's_Bader_charge_e": -1.34, "adatom's_Hirshfeld_moment_muB_along_the_top_layer's": 0.03, "change_in_the_work_function_eV": -0.22, "atoms_around_the_adatom_A": "Mo 0.00 0.00 0.00; Ti -0.58 -0.82 1.94; Ta 0.95 1.34 -2.03; Ta -0.94 -1.33 -2.13; Ti -0.95 2.55 0.17; Ti 2.72 -0.05 0.17; Ti 0.96 -2.55 0.14; Ti -2.73 0.06 0.14; Ti -1.82 -2.57 0.07; Ta -1.93 1.37 -2.08; Ta 1.94 -1.36 -2.08; Ti 1.92 2.72 0.09"}}, "clean_surface": {"work_function_eV": {"PBEsol": 4.09, "r²SCAN+rVV10": 3.98, "RPBE": 3.82}, "top_layer's_d_band_centre_from_the_Fermi_level_eV": {"PBEsol": {"Ti": 1.25}}, "largest_Hirshfeld_moment_of_an_atom_muB": {"PBEsol": 0.93, "r²SCAN+rVV10": 1.57, "RPBE": 1.26}}, "free_atom": {"moment_muB": {"PBEsol": 6.0, "r²SCAN+rVV10": 6.0, "RPBE": 6.0}}, "notes_on_the_results": {"doubts": ["For the saddle of the hop, saddle of the exchange and end of the exchange, the program warned in PBEsol that it couldn't confirm the electronic state as the lowest.", "For the lowest site, the program warned in r²SCAN+rVV10 that it couldn't confirm the electronic state as the lowest."]}, "run_times": ["r²SCAN+rVV10 relaxation of a bulk metal in the DFT code (1 atoms): 12 s on 8 vCPUs (AMD EPYC).", "r²SCAN+rVV10 relaxation of a clean slab (64 atoms): 2,351 s on 16 vCPUs (AMD EPYC).", "PBEsol relaxation of a bulk metal in the DFT code (1 atoms): 8 s on 8 vCPUs (AMD EPYC).", "PBEsol relaxation of a clean slab, 2 runs (64 atoms): 83 to 678 s each on 16 vCPUs (AMD EPYC).", "search for sites and paths on the learned potential PET-MAD-S v1.6.0 (65 atoms): 93 s on 8 vCPUs (Intel Xeon).", "PBEsol single points that steer the search in the DFT code, 5 runs (65 atoms): 319 to 840 s each on 16 vCPUs (AMD EPYC, Intel Xeon).", "search for sites and paths on the learned potential PET-OMAD-S v1.0.0, corrected to the DFT points so far, 4 runs (65 atoms): 166 to 392 s each on 8 vCPUs (AMD EPYC, Intel Xeon).", "PBEsol points that settle a minimum, and its search for lower states, in the DFT code, 3 runs (65 atoms): 1,400 to 4,215 s each on 16 vCPUs (AMD EPYC, Intel Xeon).", "PBEsol points that settle a saddle, and its search for lower states, in the DFT code, 2 runs (65 atoms): 7,608 to 8,065 s each on 16 vCPUs (Intel Xeon).", "PBEsol single point of a clean slab, with the search for lower states, in the DFT code (64 atoms): 711 s on 16 vCPUs (AMD EPYC).", "PBEsol states of a free atom in the DFT code (1 atoms): 10 s on 8 vCPUs (AMD EPYC).", "PBEsol single points for the adatom's vibrations in the DFT code, 2 runs (65 atoms): 897 to 1,988 s each on 16 vCPUs (AMD EPYC, AMD EPYC 9755).", "r²SCAN+rVV10 single point of a clean slab, with the search for lower states, in the DFT code (64 atoms): 1,164 s on 16 vCPUs (Intel Xeon).", "r²SCAN+rVV10 states of a free atom in the DFT code (1 atoms): 25 s on 8 vCPUs (AMD EPYC).", "r²SCAN+rVV10 points that settle a minimum, and its search for lower states, in the DFT code (65 atoms): 3,824 s on 16 vCPUs (Intel Xeon).", "r²SCAN+rVV10 points that settle a saddle, and its search for lower states, in the DFT code, 2 runs (65 atoms): 2,893 to 3,298 s each on 16 vCPUs (AMD EPYC, Intel Xeon).", "RPBE relaxation of a bulk metal in the DFT code (1 atoms): 9 s on 8 vCPUs (AMD EPYC).", "RPBE relaxation of a clean slab, 2 runs (64 atoms): 87 to 438 s each on 16 vCPUs (AMD EPYC).", "RPBE single point of a clean slab, with the search for lower states, in the DFT code (64 atoms): 516 s on 16 vCPUs (Intel Xeon).", "RPBE states of a free atom in the DFT code (1 atoms): 9 s on 8 vCPUs (AMD EPYC).", "RPBE points that settle a minimum, and its search for lower states, in the DFT code (65 atoms): 3,819 s on 16 vCPUs (Intel Xeon).", "RPBE points that settle a saddle, and its search for lower states, in the DFT code, 2 runs (65 atoms): 1,499 to 2,810 s each on 16 vCPUs (AMD EPYC, Intel Xeon)."]}